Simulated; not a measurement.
{"formula": "Bi5Rh2O12", "space_group": "C2/m", "property": "plasma frequency and Fermi velocity", "method": {"name": "r²SCAN", "program": "The DFT code and BoltzTraP2 26.3.1", "known_error": "In our tests on 28 metals, its plasma frequencies missed the measured ones by 13% in the median and were mostly too high, most of all in the magnets Fe and FeSn, at 1.7 and 2.6 times the measured."}, "notes": ["BoltzTraP2 interpolated the bands from 580 irreducible k-points. The sums over the Fermi surface are at 300 K, without spin–orbit coupling. The plasma frequency is Drude's, unscreened. All electrons are taken to have one mean free path λ, which isn't calculated. Correlations that make electrons heavier are left out."], "structure": {"cell": {"a": 12.602, "b": 6.037, "c": 7.364, "beta": 106.76}, "sites": [["Bi", "2a", 0, 0, 0], ["Bi", "4i", 0.3043, 0, 0.6601], ["Bi", "4i", 0.3067, 0, 0.1446], ["Rh", "4h", 0, 0.2466, 0.5], ["O", "4i", 0.001, 0, 0.3239], ["O", "4i", 0.4975, 0, 0.6801], ["O", "8j", 0.1548, 0.25, 0.0807], ["O", "8j", 0.1627, 0.2624, 0.582]], "relaxed_in": "r²SCAN", "starting_structure": "a calculated one from the Alexandria database"}, "values": {"plasma_frequency_eV": 1.38, "rms_fermi_velocity_1e5_m_per_s": 2.0, "resistivity_times_mean_free_path_1e-16_ohm_m2": 54.3, "lowest_plasma_frequency_eV": 0.78, "highest_plasma_frequency_eV": 1.94, "resistivity_times_mean_free_path_along_best_axis_1e-16_ohm_m2": 26.2, "resistivity_times_mean_free_path_along_worst_axis_1e-16_ohm_m2": 144}, "ground_state": {"method": "r²SCAN", "program": "dft", "energy_above_hull_meV_per_atom": 36, "magnetic_order": "none"}, "notes_on_the_results": {"notes": ["The plasma frequency is 1.94 eV at 3° from a, 1.16 along b and 0.78 at 3° from the normal to the ab plane, with a root mean square of 1.38. On their own k-mesh, these sums have 0.26 states per eV and atom at the Fermi level.", "The resistivity times λ is 26.2 × 10⁻¹⁶ Ω m² along a, 98.0 along b and 144 normal to the ab plane, with a harmonic mean of 54.3."]}, "run_times": {"this_property": ["r²SCAN single point with band energies, 5 runs (19 atoms, 200 k-points): from 14 s (bands at 86 k-points) to 32 s (bands at 320 k-points) on 16 vCPUs (AMD EPYC), summing to 2.2 min.", "BoltzTraP2, band interpolation and Boltzmann transport, 3 runs (19 atoms, 6 bands): from 2 s (218 irreducible k-points) to 5 s (580 irreducible k-points) on 4 vCPUs (AMD EPYC), summing to 10 s.", "Together these used 36 vCPU-minutes."]}}